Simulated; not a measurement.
{"material": "HfO2 with Ce on 12.5% of the cation sites, as a (111) film at -2% biaxial strain", "series": ["HfO2 with n Ce on cation sites, in a cell of 32 formula units, as a (111) film at -2% strain: the number n changes", "Fluorite oxides with 4 Ce on cation sites, in a cell of 32 formula units, as a (111) film at -2% strain: the host changes", "HfO2 with 4 X on cation sites, in a cell of 32 formula units, as a (111) film at -2% strain: the element X changes", "HfO2 with 4 Ce on cation sites, in a cell of 32 formula units, as a (111) film: the strain changes"], "method": "Plane-wave PAW DFT in our DFT code, with static nuclei, in a neutral periodic cell of 32 formula units, Hf28Ce4O64. Structures were searched with the learned potential PET-MAD, which also proposed the steps, and relaxed on r²SCAN+rVV10's forces at the k-point (¼, ¼, ¼). Values in r²SCAN, PBEsol and LDA are each relaxed again in that functional, on its own lattice, and HSE06's are single points on the r²SCAN+rVV10 structures. Energies, gaps and charges are taken on four k-points that include Γ, after a search for lower electronic states, which also tries spin in the main method, and in the others if the gap is narrow. A gap is between the last filled and the first empty level there, a defect's included. The smooth cutoff is centred at 570 eV, or 510 eV in HSE06. The film is a bulk cell with no surfaces, whose plane is held at this strain from the same composition's stress-free polar phase (positive is tensile). It can stretch and shear out of that plane. The polar phase's long axis is a, its polar and spacer layers alternate along b, and its polar axis is c. Space groups are those of the pure oxides. The starting state was tested for a plateau by relaxing its atoms further, towards 0.001 eV/Å, and then its cell if they moved, and any fall of over 0.5 meV per formula unit was kept. The reversed states and any minimum on a route weren't tested so. The cations are in one fixed quasi-random arrangement. Coordinations are Hoppe's effective ones, with their weighted bond lengths. The dopants' and vacancies' sites aren't searched again in the reversed state, so it can differ in energy. Uniform reversal is a climbing elastic band on which the rows of anions along c are held in step, as is the ions' net shift along a and b. The atoms are otherwise free. A barrier is its top over the starting state. That top wasn't tested for a second unstable direction, so a lower way may lie beside it. The polarisation is half the charge that a reversal moves along c, by Berry phases. Those phases, and the images' and the reversed state's energies, are at (¼, ¼, ¼). The steepest slope is the field along c at which the band's own path would run downhill throughout. Nothing is relaxed in a field, so it only estimates the intrinsic coercive field. Real films switch by nuclei and moving walls, at lower fields. The free path holds no atoms, and its barrier depends on the cell's size. It was searched with PET-MAD, on which its way between the saddles rests. The other methods have only the saddle that is highest in the main one.", "known_errors": ["The checks against measurements give mean differences, for r²SCAN+rVV10 unless another method is named. Our marks were set beforehand. A value's is in brackets, and changes between compositions or stresses have to be within 50% of their size, with 80% going the right way.", "The polarisation by the tetragonal route, against spontaneous ones inferred from Y-doped HfO2 films: 12% off on 3 values (mark 20%). This met our marks.", "That polarisation, against √3 times the remanent one of (111) HfO2 films with Ce, Y or Zr: 2.1 times as large on 5 values (mark 20%); the changes are 46% off; 2 of 2 go the right way. This missed our marks. A remanent value counts only the part of a film that is polar and switches.", "The steepest slope of a uniform reversal's energy against its polarisation, on the route where it's least, against the coercive fields along c of (111) HfO2 films with Ce, Y or Zr: 7.7 times as large on 5 values (mark 50%). This missed our marks. Films switch by nuclei and moving walls.", "Barriers have no measured values. Other dopants weren't checked, nor the effects of vacancies or strain.", "VASP's r²SCAN+rVV10 differs by 4% on 22 barriers (of 74 meV per formula unit on average).", "In undoped crystals, on 24 barriers (of 106 meV per formula unit on average), the differences from the RPA are 5% for r²SCAN+rVV10, 7% for r²SCAN, 5% for PBEsol, 9% for LDA and 12% for HSE06.", "The free path is searched twice, the second time harder, and the lower sound one is kept. ", "Our DFT code warns that the Berry phases' mesh is coarse, but 2×2×4 k-points changed 15 polarisations by 0.3% at most.", "Another quasi-random arrangement of the dopants changed 48 uniform barriers by 11% on average, and 37 meV per formula unit at most."], "doubts": ["Some of these results are doubtful; see the notes after them."], "starting_state": {"r²SCAN+rVV10": {"a_b_c_A": [5.221, 5.042, 5.084], "angles_deg": [88.3, 88.5, 88.6], "volume_per_cation_site_A3": 33.42, "by_element": {"Ce": {"coordination": 6.8, "bond_A": 2.256, "bader_charge_e": 2.41}, "Hf": {"coordination": 6.8, "bond_A": 2.122, "bader_charge_e": 2.73}, "O": {"coordination": 3.4, "bond_A": 2.133, "bader_charge_e": -1.34}}, "mean_anion_shifts_from_fluorite_A": {"tetragonal_along_a": 0.335, "polar_along_c": 0.274, "antipolar_along_c": 0.276}, "mean_stress_in_the_plane_GPa": -7.8}, "gap_eV": {"r²SCAN+rVV10": 2.39, "HSE06": 4.0}}, "uniform_reversal": {"by the tetragonal structure": {"motion": "The threefold oxygens go back through their fluorite sites, and the same layers end polar.", "barrier_meV_per_formula_unit": {"r²SCAN+rVV10": 53.1, "r²SCAN": 49.1, "PBEsol": 47.0, "LDA": 46.7, "HSE06": 41.9}, "HSE06_along_the_band": {"about": "The r²SCAN+rVV10 top is image 4, where the start is 0. HSE06 was run on each inner image whose r²SCAN+rVV10 energy over the start is positive and exceeds 80% of HSE06's at that top, and its highest counts as its top. Its own path wasn't relaxed.", "energy_by_image_meV_per_formula_unit": {"2": 22.6, "3": 34.8, "4": 38.7, "5": 26.9, "7": 18.8, "8": 34.1, "9": 41.9, "10": 32.7}}, "polarisation_uC_per_cm2": {"r²SCAN+rVV10": 52.4, "r²SCAN": 50.2, "PBEsol": 51.8, "LDA": 53.8}, "steepest_slope_as_a_field_there_and_back_MV_per_cm": {"r²SCAN+rVV10": [17.1, 13.0], "r²SCAN": [19.1, 12.0], "PBEsol": [17.5, 11.7], "LDA": [13.9, 11.8]}, "reversed_state's_energy_meV_per_formula_unit": {"r²SCAN+rVV10": 11.5, "r²SCAN": 11.5, "PBEsol": 11.1, "LDA": 12.4}, "r²SCAN+rVV10": {"tetragonal_minimum": "a distorted one, in which only 18% of the Hf and Zr that could have eight bonds keep them", "polarisation_normal_to_the_film_uC_per_cm2": 31.2, "anions'_mean_travel_against_the_cations_A": 0.564, "effective_charge_of_an_anion_over_that_travel_e": -1.94, "images": {"charge_switched_uC_per_cm2": [0.0, 7.8, 17.2, 26.7, 34.9, 54.6, 67.5, 68.2, 73.4, 80.7, 89.9, 97.9, 104.8], "energy_meV_per_formula_unit": [0.0, 11.9, 34.8, 49.3, 53.3, 40.4, 26.6, 33.0, 46.5, 53.2, 42.3, 21.3, 11.5], "largest_force_left_eV_per_A": 0.05}}, "top": {"r²SCAN+rVV10": {"a_b_c_A": [5.289, 5.067, 5.108], "angles_deg": [87.8, 87.5, 87.6], "volume_per_cation_site_A3": 34.14, "by_element": {"Ce": {"coordination": 7.1, "bond_A": 2.28, "bader_charge_e": 2.42}, "Hf": {"coordination": 6.2, "bond_A": 2.111, "bader_charge_e": 2.73}, "O": {"coordination": 3.1, "bond_A": 2.128, "bader_charge_e": -1.34}}, "mean_anion_shifts_from_fluorite_A": {"tetragonal_along_a": 0.309, "polar_along_c": 0.082, "antipolar_along_c": 0.113}, "mean_stress_in_the_plane_GPa": -3.9}, "gap_eV": {"r²SCAN+rVV10": 2.49, "HSE06": 4.04}}}, "with the layers changing roles": {"motion": "The spacer layers turn polar as the polar ones turn into spacers. Halfway is the Pbcn structure, or the tetragonal one where the antipolar shift vanishes.", "barrier_meV_per_formula_unit": {"r²SCAN+rVV10": 43.1, "r²SCAN": 39.2, "PBEsol": 36.5, "LDA": 34.7, "HSE06": 30.3}, "polarisation_uC_per_cm2": {"r²SCAN+rVV10": 51.1, "r²SCAN": 48.9, "PBEsol": 50.4, "LDA": 52.0}, "steepest_slope_as_a_field_there_and_back_MV_per_cm": {"r²SCAN+rVV10": [10.4, 8.7], "r²SCAN": [8.9, 7.3], "PBEsol": [9.2, 7.3], "LDA": [9.8, 7.5]}, "reversed_state's_energy_meV_per_formula_unit": {"r²SCAN+rVV10": 7.7, "r²SCAN": 7.3, "PBEsol": 6.8, "LDA": 7.6}, "antipolar_shift_near_halfway_A": {"r²SCAN+rVV10": 0.07, "r²SCAN": 0.06, "PBEsol": 0.04, "LDA": 0.02}, "r²SCAN+rVV10": {"polarisation_normal_to_the_film_uC_per_cm2": 30.5, "anions'_mean_travel_against_the_cations_A": 0.55, "effective_charge_of_an_anion_over_that_travel_e": -1.94, "images": {"charge_switched_uC_per_cm2": [0.0, 8.1, 15.7, 24.3, 34.6, 45.3, 55.7, 61.8, 69.0, 75.8, 84.7, 93.6, 102.2], "energy_meV_per_formula_unit": [0.0, 9.2, 25.3, 38.7, 43.3, 41.1, 39.5, 39.1, 40.0, 38.8, 31.7, 16.8, 7.7], "largest_force_left_eV_per_A": 0.08}}, "top": {"r²SCAN+rVV10": {"a_b_c_A": [5.262, 5.074, 5.104], "angles_deg": [87.7, 87.8, 87.8], "volume_per_cation_site_A3": 34.0, "by_element": {"Ce": {"coordination": 7.2, "bond_A": 2.28, "bader_charge_e": 2.41}, "Hf": {"coordination": 6.3, "bond_A": 2.12, "bader_charge_e": 2.73}, "O": {"coordination": 3.2, "bond_A": 2.136, "bader_charge_e": -1.35}}, "mean_anion_shifts_from_fluorite_A": {"tetragonal_along_a": 0.291, "polar_along_c": 0.084, "antipolar_along_c": 0.089}, "mean_stress_in_the_plane_GPa": -3.3}, "gap_eV": {"r²SCAN+rVV10": 2.53, "HSE06": 4.07}}}, "across the cation planes": {"motion": "The threefold oxygens go on through a plane of cations, by the Pbcm structure. That moves charge the opposite way to the other two routes.", "barrier_meV_per_formula_unit": {"r²SCAN+rVV10": 150.1, "r²SCAN": 164.0, "PBEsol": 152.7, "LDA": 149.8, "HSE06": 176.3}, "polarisation_uC_per_cm2": {"r²SCAN+rVV10": 69.8, "r²SCAN": 71.2, "PBEsol": 70.4, "LDA": 70.7}, "steepest_slope_as_a_field_there_and_back_MV_per_cm": {"r²SCAN+rVV10": [17.1, 15.3], "r²SCAN": [16.9, 16.0], "PBEsol": [18.0, 15.8], "LDA": [18.8, 16.0]}, "reversed_state's_energy_meV_per_formula_unit": {"r²SCAN+rVV10": 7.1, "r²SCAN": 7.2, "PBEsol": 7.0, "LDA": 7.8}, "r²SCAN+rVV10": {"polarisation_normal_to_the_film_uC_per_cm2": 41.6, "anions'_mean_travel_against_the_cations_A": 0.71, "effective_charge_of_an_anion_over_that_travel_e": -2.05, "images": {"charge_switched_uC_per_cm2": [0.0, 7.3, 17.1, 30.2, 46.4, 66.1, 88.9, 107.6, 121.7, 132.0, 139.5], "energy_meV_per_formula_unit": [0.0, 7.3, 31.6, 75.1, 126.8, 150.1, 132.3, 85.8, 41.1, 14.9, 7.1], "largest_force_left_eV_per_A": 0.03}}, "top": {"r²SCAN+rVV10": {"a_b_c_A": [5.232, 5.005, 5.018], "angles_deg": [89.4, 89.1, 88.9], "volume_per_cation_site_A3": 32.84, "by_element": {"Ce": {"coordination": 6.6, "bond_A": 2.257, "bader_charge_e": 2.4}, "Hf": {"coordination": 6.2, "bond_A": 2.111, "bader_charge_e": 2.71}, "O": {"coordination": 3.1, "bond_A": 2.114, "bader_charge_e": -1.34}}, "mean_anion_shifts_from_fluorite_A": {"tetragonal_along_a": 0.382, "polar_along_c": 0.606, "antipolar_along_c": 0.61}, "mean_stress_in_the_plane_GPa": -5.3}, "gap_eV": {"r²SCAN+rVV10": 2.33, "HSE06": 3.94}}}}, "easiest_uniform_route": {"r²SCAN+rVV10": "with the layers changing roles", "r²SCAN": "with the layers changing roles", "PBEsol": "with the layers changing roles", "LDA": "with the layers changing roles", "HSE06": "with the layers changing roles"}, "lowest_free_path_found": {"search": "PET-MAD relaxed 14 paths, towards 3 reversed states. The one that was kept, by its r²SCAN+rVV10 top, began as the route with the layers changing roles, taken as a moving front. It has 3 high summits in PET-MAD, of which r²SCAN+rVV10 refined 1.", "barrier_meV_per_formula_unit": {"r²SCAN+rVV10": 34.6, "r²SCAN": 29.1, "PBEsol": 25.8, "LDA": 20.0, "HSE06": 18.3}, "r²SCAN+rVV10": {"barrier_eV_per_cell": 1.11, "barrier_over_the_lowest_uniform_one": 0.8, "rows_of_oxygen_at_the_top": {"under a fifth of the way": 5, "on their way": 6, "over four fifths of the way": 5}}, "top": {"r²SCAN+rVV10": {"a_b_c_A": [5.275, 5.105, 5.116], "angles_deg": [87.3, 87.6, 87.4], "volume_per_cation_site_A3": 34.33, "by_element": {"Ce": {"coordination": 7.3, "bond_A": 2.289, "bader_charge_e": 2.42}, "Hf": {"coordination": 6.3, "bond_A": 2.122, "bader_charge_e": 2.73}, "O": {"coordination": 3.2, "bond_A": 2.14, "bader_charge_e": -1.34}}, "mean_anion_shifts_from_fluorite_A": {"tetragonal_along_a": 0.295, "polar_along_c": -0.008, "antipolar_along_c": 0.042}, "mean_stress_in_the_plane_GPa": -0.7}, "gap_eV": {"r²SCAN+rVV10": 2.5, "HSE06": 4.02}}}, "changes": {"from": "HfO2 with Ce on 12.5% of the cation sites, as a (111) film at 0% biaxial strain", "the barrier to uniform reversal by the tetragonal structure, in meV per formula unit": {"r²SCAN+rVV10": -8.2, "r²SCAN": -12.9, "PBEsol": -7.3, "LDA": -3.6, "HSE06": -16.0, "methods_agree_on_the_sign": "yes"}, "the barrier to uniform reversal with the layers changing roles, in meV per formula unit": "Not compared, as the two cases' bands pass by different structures halfway.", "the barrier to uniform reversal across the cation planes, in meV per formula unit": {"r²SCAN+rVV10": -14.6, "r²SCAN": -12.6, "PBEsol": -13.9, "LDA": -16.2, "HSE06": -15.9, "methods_agree_on_the_sign": "yes"}, "the barrier on the lowest free path found, in meV per formula unit": {"r²SCAN+rVV10": -21.5, "r²SCAN": -26.5, "PBEsol": -23.6, "LDA": -26.0, "methods_agree_on_the_sign": "yes", "note": "The two paths lead to different reversed states, by different routes, which the methods can rank differently."}, "the polarisation that reverses by the tetragonal structure, in μC/cm²": {"r²SCAN+rVV10": 3.6, "r²SCAN": 3.4, "PBEsol": 3.1, "LDA": 3.2, "methods_agree_on_the_sign": "yes"}, "the polarisation that reverses across the cation planes, in μC/cm²": {"r²SCAN+rVV10": -1.4, "r²SCAN": -1.4, "PBEsol": -1.1, "LDA": -0.9, "methods_agree_on_the_sign": "yes"}}, "r²SCAN+rVV10_structure_at_the_top_with_the_layers_changing_roles": {"cell_A": [[10.52, 0.202, 0.199], [0.186, 10.145, 0.199], [0.186, 0.202, 10.205]], "fractional_positions": {"Ce": "0.0032 0.9984 0.0137; 0.2456 0.5000 0.2658; 0.5062 0.5008 0.5152; 0.4990 0.7532 0.7702", "Hf": "0.9991 0.9940 0.5080; 0.9903 0.2470 0.2620; 0.9935 0.2485 0.7537; 0.0053 0.5006 0.0076; 0.9990 0.4952 0.5117; 0.9896 0.7376 0.2583; 0.9921 0.7468 0.7524; 0.2421 0.0072 0.2677; 0.2408 0.0126 0.7604; 0.2564 0.2477 0.0065; 0.2649 0.2539 0.5185; 0.2410 0.5150 0.7629; 0.2582 0.7551 0.0241; 0.2641 0.7597 0.5206; 0.5071 0.0025 0.0118; 0.5069 0.9993 0.5074; 0.4878 0.2413 0.2512; 0.4953 0.2400 0.7571; 0.4992 0.4893 0.0100; 0.4922 0.7468 0.2552; 0.7407 0.0123 0.2631; 0.7489 0.0055 0.7638; 0.7618 0.2565 0.0194; 0.7605 0.2535 0.5204; 0.7426 0.5104 0.2621; 0.7496 0.5039 0.7696; 0.7590 0.7506 0.0166; 0.7601 0.7527 0.5132", "O": "0.1468 0.1327 0.1376; 0.0907 0.1210 0.3810; 0.1470 0.1416 0.6356; 0.1089 0.1431 0.8824; 0.0891 0.3807 0.1507; 0.1470 0.3731 0.4120; 0.0940 0.3973 0.6620; 0.1652 0.3947 0.9090; 0.1356 0.6334 0.1303; 0.0954 0.6267 0.3897; 0.1451 0.6449 0.6378; 0.0948 0.6309 0.8816; 0.0997 0.8781 0.1638; 0.1625 0.8884 0.4123; 0.0918 0.8965 0.6599; 0.1635 0.8843 0.9002; 0.3937 0.1146 0.1362; 0.3444 0.1225 0.3861; 0.4009 0.1260 0.6324; 0.3521 0.1199 0.8818; 0.3501 0.3613 0.1358; 0.4010 0.3638 0.3913; 0.3455 0.3711 0.6517; 0.4151 0.3600 0.8975; 0.4004 0.6226 0.1345; 0.3543 0.6345 0.3893; 0.3851 0.6260 0.6451; 0.3443 0.6170 0.8977; 0.3391 0.8616 0.1649; 0.4179 0.8690 0.4033; 0.3457 0.8830 0.6471; 0.4040 0.8708 0.9211; 0.6417 0.1369 0.1337; 0.5941 0.1325 0.3826; 0.6504 0.1309 0.6378; 0.6011 0.1249 0.8841; 0.5907 0.3898 0.1602; 0.6644 0.3853 0.4036; 0.6066 0.3769 0.6627; 0.6616 0.3835 0.9094; 0.6455 0.6378 0.1386; 0.6096 0.6425 0.3833; 0.6539 0.6281 0.6383; 0.6061 0.6183 0.8938; 0.5933 0.8914 0.1564; 0.6666 0.8934 0.4064; 0.6046 0.8909 0.6470; 0.6551 0.8804 0.9010; 0.8876 0.1275 0.1466; 0.8429 0.1165 0.3933; 0.9002 0.1226 0.6374; 0.8480 0.1284 0.8840; 0.8412 0.3716 0.1530; 0.9090 0.3612 0.4059; 0.8495 0.3711 0.6505; 0.9131 0.3670 0.9019; 0.8932 0.6200 0.1371; 0.8505 0.6159 0.3884; 0.8983 0.6222 0.6379; 0.8496 0.6198 0.8898; 0.8421 0.8678 0.1542; 0.9153 0.8563 0.4049; 0.8460 0.8706 0.6469; 0.9000 0.8641 0.8946"}}, "notes_on_the_results": {"doubts": ["On the free path HSE06 has only a point at the r²SCAN+rVV10 top, and is much lower there. Its own top may lie elsewhere on that path and be higher.", "The free path's top lies at 0.42 eV a cell in PET-MAD and 1.11 in r²SCAN+rVV10, where an atom has moved 0.26 Å from the path. So the search is a poor guide here, and it wasn't tested that this saddle still joins the two states."]}, "run_times": ["tighter r²SCAN+rVV10 relaxations of the phases in our DFT code, 5 runs (96 atoms): 93 to 124 s each on 8 vCPUs (AMD EPYC 9755, Intel Xeon).", "one route's r²SCAN+rVV10 relaxations and elastic bands in our DFT code, with starts and steps from PET-MAD, 4 runs (96 atoms): 877 to 2,042 s each on 8 vCPUs (AMD EPYC 9755).", "a search for paths with PET-MAD, and its r²SCAN+rVV10 saddles in our DFT code, 2 runs (96 atoms): 1,230 to 1,436 s each on 16 vCPUs (AMD EPYC 9755, Intel Xeon 6975P-C).", "r²SCAN+rVV10 single points in our DFT code, with a search for lower electronic states and Bader charges (96 atoms): 2,882 s on 8 vCPUs (AMD EPYC 9755).", "the phases, bands and saddle relaxed again in r²SCAN, in our DFT code, with steps from PET-MAD (96 atoms): 3,388 s on 8 vCPUs (AMD EPYC 9755).", "tighter r²SCAN relaxations of the phases in our DFT code (96 atoms): 357 s on 8 vCPUs (AMD EPYC 9755).", "r²SCAN single points in our DFT code, with a search for lower electronic states (96 atoms): 1,316 s on 8 vCPUs (AMD EPYC 9755).", "the phases, bands and saddle relaxed again in PBEsol, in our DFT code, with steps from PET-MAD (96 atoms): 2,120 s on 8 vCPUs (AMD EPYC 9755).", "tighter PBEsol relaxations of the phases in our DFT code (96 atoms): 303 s on 8 vCPUs (AMD EPYC 9755).", "PBEsol single points in our DFT code, with a search for lower electronic states (96 atoms): 571 s on 8 vCPUs (AMD EPYC 9755).", "the phases, bands and saddle relaxed again in LDA, in our DFT code, with steps from PET-MAD (96 atoms): 2,187 s on 8 vCPUs (AMD EPYC 9755).", "tighter LDA relaxations of the phases in our DFT code (96 atoms): 187 s on 8 vCPUs (AMD EPYC 9755).", "LDA single points in our DFT code, with a search for lower electronic states (96 atoms): 529 s on 8 vCPUs (AMD EPYC 9755).", "HSE06 single points in our DFT code, with a search for lower electronic states, 2 runs (96 atoms): 101 to 105 s each on one H100.", "r²SCAN+rVV10 single points in our DFT code, with a search for lower electronic states and Berry phases (96 atoms): 3,675 s on 8 vCPUs (AMD EPYC 9755).", "r²SCAN single points in our DFT code, with a search for lower electronic states and Berry phases (96 atoms): 3,548 s on 8 vCPUs (AMD EPYC 9755).", "PBEsol single points in our DFT code, with a search for lower electronic states and Berry phases (96 atoms): 2,142 s on 8 vCPUs (AMD EPYC 9755).", "LDA single points in our DFT code, with a search for lower electronic states and Berry phases (96 atoms): 1,602 s on 8 vCPUs (AMD EPYC 9755)."]}